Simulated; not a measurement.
{"formula": "Cs2NaNiBr6", "space_group": "P-3m1", "property": "Bader charges", "method": {"name": "r²SCAN+U+rVV10 (U = 2.4 eV on Ni), with Bader's analysis of the density", "program": "our DFT code", "known_error": "In our tests on over 100 crystals, our DFT code's and VASP's mean charges of an element differed by 0.01 e in the median, and by about 0.3 e at most, in perchlorates, where our DFT code's match a calculation with all the electrons."}, "notes": ["A Bader charge is not an oxidation state: in a salt it's usually smaller, and in an alloy it also counts how the atoms share the space.", "Our own script averages the atoms' charges, and gives any maximum of the density on a bond between two like atoms of a non-metal or metalloid to those atoms.", "Electrons between the atoms, as in an electride, count as an atom's unless the density has a maximum there.", "The remaining notes are on the crystal's structure and ground state.", "r²SCAN+U+rVV10 can choose the wrong magnetic order, or give one to a crystal that really has none."], "caution": "The crystal's structure or ground state is in some doubt; see the notes after the results.", "values": {"mean_charges_e": {"Cs": 0.85, "Na": 0.86, "Ni": 0.99, "Br": -0.59}, "mean_basin_volumes_Å3": {"Cs": 37.9, "Na": 8.6, "Ni": 10.9, "Br": 36.3}}, "structure": {"cell": {"a": 7.36, "c": 6.681}, "sites": [["Cs", "2d", "1/3", "2/3", 0.2505], ["Na", "1a", 0, 0, 0], ["Ni", "1b", 0, 0, 0.5], ["Br", "6i", 0.1641, 0.8359, 0.715]], "relaxed_in": "r²SCAN+U+rVV10 (U = 2.4 eV on Ni)", "starting_structure": "a calculated one from the Alexandria database"}, "ground_state": {"method": "r²SCAN+U+rVV10", "program": "our DFT code", "energy_above_hull_meV_per_atom": 73, "magnetic_order": "ferromagnetic", "kind_of_order_is_decided_in_this_method": false}, "notes_on_the_results": {"notes": ["The remaining notes are on the crystal's structure and ground state.", "The magnetic order is undecided, since the lowest states are too close to rank with confidence.", "The crystal comes out as a metal with its U, which suits insulators: a U favours moments, and an order of charges or orbitals that would open a gap can be missed."]}, "run_times": {"this_property": ["Our DFT code, r²SCAN+U+rVV10 single point with Bader charges (10 atoms, 384 k-points, spin-polarised): 54 s on 16 vCPUs (Intel Xeon)."]}}